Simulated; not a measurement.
{"reaction": "[SrBr2]2 → 2 SrBr2", "what": "Splitting the dimer of strontium dibromide, in the gas", "about": "Each species is calculated as one uncharged molecule in vacuum, in its lowest form found, whatever its form in a real solid, liquid or vapour. Molecules are chosen to fill series, and some have never been made.", "series": ["Splitting the dimer of MBr2, in the gas", "Splitting the dimer of SrZ2, in the gas"], "method": {"program": "The DFT code, in Gaussian basis sets, with all electrons and scalar relativity (X2C).", "structures": "Shapes, conformers and spins were searched with the learned potential OrbMol-v2. The lowest few of each spin were then relaxed in PBE0-D3(BJ), which also gave the harmonic vibrations. That used x2c-TZVPPall on C and H, and the energies' basis on other atoms.", "energies": "Single points on those structures, each with a search for lower electronic states, in x2c-TZVPPall (quadruple zeta from K on) with added diffuse functions, and with no counterpoise correction. Open shells are unrestricted, and so is a singlet where that lowers it. Each species has the spin that is lowest in ωB97M-V, which is the main method. ωB97M(2) is a double hybrid.", "CCSD(T)": "On restricted Hartree–Fock orbitals, in x2c-TZVPPall, plus MP2's change on going to x2c-QZVPPall with added diffuse functions. Hf to Hg instead have cc-pwCVTZ-PP and cc-pwCVQZ-PP, with core potentials. The valence is correlated, with any shells just under it, and the rest is frozen. It isn't extrapolated to a complete basis.", "thermal_terms": "An ideal gas at 1 bar, of rigid rotors with PBE0-D3(BJ)'s unscaled harmonic vibrations. The entropy of modes under about 100 cm⁻¹ is damped by Grimme's formula. Only one conformer counts, so entropies and free energies of floppy molecules are rough. All the methods share these terms, and the spin–orbit shift.", "charges_and_bond_orders": "Intrinsic charges and spin populations come from the DFT code's own form of intrinsic atomic orbitals, and bond orders are Wiberg–Mayer indices in similar orbitals.", "spin_orbit_coupling": "Its shift is that of self-consistent two-component PBE0, in a triple-zeta basis with spin–orbit core potentials on heavy atoms. A light degenerate radical has its first-order lowering instead, and a free F, Cl or Br atom has its hydride's shift plus that lowering (an atom's from the DFT code's built-in PBE atom)."}, "check_against_measurements": "This reaction counts as unchecked, as the check had too few cases like it. On 20 measured enthalpies of splitting dimers (halides of Li, Na, K, Al, Ga, In, Sn and Fe, and Al2Me6), ωB97M-V is off by a mean of 5 kJ/mol (3.1%), and passes the marks that were set beforehand.", "check_of_the_search": "Of 139 random reactions that were searched again, with 2.5 times the effort and other random starts, 0 of 263 species and 2 of 32 saddles came out over 4 kJ/mol lower. The largest fall in a barrier was 41 kJ/mol (13%). The reaction enthalpies moved by a mean of 0.1 kJ/mol (0.04%). That leaves out 1 whose repeat hadn't ended.", "products_less_reactants": {"enthalpy_at_298_K_kJ_per_mol": {"ωB97M-V": 224.0, "PBE0-D3(BJ)": 221.0, "r²SCAN-D4": 220.7, "ωB97M(2)": 228.9, "CCSD(T)": 237.0}, "agreement": "The 5 values agree on its sign. They span 16 kJ/mol, or 7% of ωB97M-V's.", "its_parts_kJ_per_mol": {"ωB97M-V electronic energy": 229.2, "spin–orbit shift": -0.1, "PBE0-D3(BJ) zero-point energy": -2.9, "heating to 298 K": -2.2}, "PBE0-D3(BJ)_entropy_at_298_K_J_per_mol_K": 181, "ωB97M-V_Gibbs_energy_at_1_bar_kJ_per_mol": {"298 K": 170, "500 K": 130, "700 K": 91}, "D3(BJ)_dispersion's_part_of_PBE0's_value_kJ_per_mol": 17.4}, "ceilings_on_the_rate": {"method": "A rough ceiling, as no path was searched: the equilibrium constant, times the rate at which the two products would rejoin if every collision of hard spheres 5 Å across did so, and at most kT/h. A barrier to rejoining, a change of spin or the need to line up makes the real rate lower, perhaps by powers of ten. It's the forward rate alone, in the high-pressure limit, so a small molecule at a reactor's pressure can be far slower, and a surface far faster. The rates aren't checked against measurements, and an error of 10 kJ/mol changes one 8-fold at 300 °C. The methods share their entropies, whose error can be tenfold too, and isn't in the spread.", "200 °C": {"log10_of_the_rate_per_s": {"ωB97M-V": -5.7, "PBE0-D3(BJ)": -5.4, "r²SCAN-D4": -5.4, "ωB97M(2)": -6.3, "CCSD(T)": -7.2}, "spread_across_methods_in_powers_of_ten": 1.8, "in_ωB97M-V": {"set_by": "the products' parting", "ΔH_kJ_per_mol": 221, "log10_of_the_prefactor_of_exp(−ΔH/RT)_per_s": 18.7}}, "300 °C": {"log10_of_the_rate_per_s": {"ωB97M-V": -1.4, "PBE0-D3(BJ)": -1.1, "r²SCAN-D4": -1.1, "ωB97M(2)": -1.8, "CCSD(T)": -2.6}, "spread_across_methods_in_powers_of_ten": 1.5, "in_ωB97M-V": {"set_by": "the products' parting", "ΔH_kJ_per_mol": 219, "log10_of_the_prefactor_of_exp(−ΔH/RT)_per_s": 18.6}}, "400 °C": {"log10_of_the_rate_per_s": {"ωB97M-V": 1.7, "PBE0-D3(BJ)": 1.9, "r²SCAN-D4": 1.9, "ωB97M(2)": 1.3, "CCSD(T)": 0.7}, "spread_across_methods_in_powers_of_ten": 1.3, "in_ωB97M-V": {"set_by": "the products' parting", "ΔH_kJ_per_mol": 218, "log10_of_the_prefactor_of_exp(−ΔH/RT)_per_s": 18.6}}}, "species": [{"species": "[SrBr2]2", "name": "strontium dibromide dimer", "formula": "Br4Sr2", "spin": "singlet", "starts_relaxed": {"by the learned potential": 56, "by DFT, until clearly higher": 5}, "in_PBE0-D3(BJ)": {"bonds_to_the_centre": [{"ligand": "Br", "count": 3, "binds": "bridging", "distances_Å": {"Sr–Br": [2.84, 3.07]}, "sum_of_those_bonds'_orders": 0.44, "ligand's_intrinsic_charge_e": -0.86}, {"ligand": "Br", "count": 1, "distances_Å": {"Sr–Br": 2.759}, "bond_order": 0.35, "relaxed_force_constant_N_per_m": 108, "ligand's_intrinsic_charge_e": -0.91}], "angles_degrees": {"Br–Sr–Br": [81, 131]}, "distance_between_the_centres_Å": 3.677, "bond_order_between_the_centres": 0.0, "centre's_charge_e": {"intrinsic": 1.73, "Bader": 1.6}, "dipole_moment_D": 12.51, "highest_filled_level_eV": -6.88, "orbital_gap_eV": 4.64, "zero_point_energy_kJ_per_mol": 8.1, "entropy_at_298_K_J_per_mol_K": 474, "strongest_harmonic_infrared_bands_[cm⁻¹,km/mol]": [[102, 10], [117, 18], [179, 90], [192, 50], [225, 58]], "atoms_Å": "Sr 0.000 0.000 0.000; Br -2.239 -0.545 -2.028; Br 1.597 -1.680 -2.015; Sr 0.010 -0.011 -3.677; Br -0.009 0.006 2.759; Br 0.659 2.209 -2.028"}}, {"species": "SrBr2", "name": "strontium dibromide", "formula": "Br2Sr", "spin": "singlet", "starts_relaxed": {"by the learned potential": 8, "by DFT, until clearly higher": 3}, "in_PBE0-D3(BJ)": {"bonds_to_the_centre": [{"ligand": "Br", "count": 2, "distances_Å": {"Sr–Br": 2.753}, "bond_order": 0.36, "relaxed_force_constant_N_per_m": 109, "ligand's_intrinsic_charge_e": -0.91}], "angles_degrees": {"Br–Sr–Br": [154]}, "centre's_charge_e": {"intrinsic": 1.82, "Bader": 1.63}, "dipole_moment_D": 3.68, "highest_filled_level_eV": -7.58, "orbital_gap_eV": 5.38, "zero_point_energy_kJ_per_mol": 2.6, "entropy_at_298_K_J_per_mol_K": 328, "strongest_harmonic_infrared_bands_[cm⁻¹,km/mol]": [[173, 5], [246, 103]], "atoms_Å": "Sr 0.000 0.000 0.000; Br -0.705 1.739 2.015; Br 1.804 -1.278 -1.641"}}], "notes_on_the_results": {"remarks": ["The dimer is bridged by 3 Br."]}, "run_times": ["search over shapes, conformers and spins, with the learned potential OrbMol-v2, 2 runs (3 to 6 atoms): 7 to 35 s each on 4 vCPUs (AMD EPYC).", "PBE0-D3(BJ) relaxations and vibrations, in the DFT code (6 atoms): 1,983 s on 8 vCPUs (Intel Xeon).", "single points in four functionals, with PBE0's charges and bond orders, in the DFT code (6 atoms): 142 s on 8 vCPUs (AMD EPYC).", "PBE0-D3(BJ) relaxations and vibrations, in the DFT code (3 atoms): 257 s on 4 vCPUs (AMD EPYC).", "single points in four functionals, with PBE0's charges and bond orders, in the DFT code (3 atoms): 73 s on 4 vCPUs (AMD EPYC).", "PBE0 single points without and with spin–orbit coupling, in the DFT code (6 atoms): 15 s on 8 vCPUs (AMD EPYC).", "CCSD(T) in a triple-zeta basis, and MP2 in a quadruple-zeta one, in the DFT code (6 atoms): 587 s on 16 vCPUs (AMD EPYC).", "PBE0 single points without and with spin–orbit coupling, in the DFT code (3 atoms): 8 s on 4 vCPUs (AMD EPYC).", "CCSD(T) in a triple-zeta basis, and MP2 in a quadruple-zeta one, in the DFT code (3 atoms): 20 s on 8 vCPUs (AMD EPYC)."]}